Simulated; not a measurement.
{"formula": "Cu2CdSiSe3S", "space_group": "Cm", "property": "point defect", "of": {"defect": "Si vacancy"}, "method": {"name": "r²SCAN supercell at one k-point, searched from several starting structures in PBEsol, corrected for its size, and set against HSE06's band edges", "program": "VASP 6.6.1, with our DFT code for the band edges and the permittivity, and pydefect 0.10.1 for the correction"}, "notes": ["Charges from +2 to −4 were calculated, in a supercell of 48 atoms whose images lie 10.4 Å apart. There, at one mean-value k-point, away from Γ, VASP relaxed 50 defect structures with PBEsol, and then, with r²SCAN, the best at each charge that the defect held. A relaxation stops, often at its first step in the second functional, once it is predicted to gain under 4 meV more in the first or 8 meV in the second, and that gain is counted. One that runs out of steps may have up to 50 meV left. The size correction (after Kumagai and Oba) uses a static permittivity of 10.1 to 11.2 by axis.", "At a charge of −2 or above, the vacancy's holes can bond the anions around it in many ways. So further starting structures brought those anions together, or moved one towards the empty site. The most promising new structures, if any, were also relaxed in r²SCAN, and count where it finds them clearly lower. A still lower one isn't ruled out.", "The remaining notes are on the crystal's structure and ground state.", "r²SCAN puts Cu's and Ag's filled d levels too high, so such a compound's gap is typically 0.6 to 1.1 eV too narrow, and can close."], "caution": "Some of these results are doubtful; see the notes after them.", "values": {"host_band_gap_eV": 1.67, "stable_charges": [2, 1, 0, -2, -3], "further_charges_may_be_stable": true, "transition_levels": [{"charges": "+2/+1", "above_valence_band_eV": 0.52, "below_conduction_band_eV": 1.16}, {"charges": "+1/0", "above_valence_band_eV": 0.78, "below_conduction_band_eV": 0.9}, {"charges": "0/-2", "above_valence_band_eV": null, "below_conduction_band_eV": null}, {"charges": "-2/-3", "above_valence_band_eV": null, "below_conduction_band_eV": null}], "formation_energy_with_fermi_level_at_valence_band_top_eV": {"+2": 2.62, "+1": 3.14, "0": 3.91, "-1": 4.92, "-2": null, "-3": 6.62, "-4": 8.67}, "formation_energy_with_fermi_level_in_mid_gap_eV": null, "growth_for_these_energies": {"favours_the_defect": "most", "chemical_potentials_from_elements_at_0_K_eV": {"Si": -0.35}, "in_equilibrium_with": ["the phases into which the crystal would decompose, in its place", "solid CdSe from the Materials Project", "solid Cu₄Si from our own calculations", "solid Cd₄SiSe₆ from the Materials Project", "solid Cu₂CdSiSe₄ from the Materials Project"]}, "unpaired_electrons": {"+2": 0, "+1": 1, "0": 0, "-2": 2, "-3": 1}}, "structure": {"cell": {"a": 7.996, "b": 8.022, "c": 6.658, "beta": 126.3}, "sites": [["Cu", "4b", 0, 0.2357, 0], ["Cd", "2a", 0.4883, 0, 0.4791], ["Si", "2a", 0.9994, 0, 0.4806], ["Se", "2a", 0.6423, 0, 0.2172], ["Se", "4b", 0.1274, 0.2235, 0.7484], ["S", "2a", 0.0897, 0, 0.2321]], "relaxed_in": "r²SCAN", "starting_structure": "a calculated one from the Open Quantum Materials Database"}, "ground_state": {"method": "r²SCAN", "program": "our DFT code", "energy_above_hull_meV_per_atom": 7, "magnetic_order": "none"}, "notes_on_the_results": {"notes": ["Aligned by the mean electrostatic potential, HSE06's valence-band top lies 0.62 eV below r²SCAN's, and its conduction-band bottom 0.14 eV above r²SCAN's, whose gap is 0.92 eV with the supercell's settings. Unless it is said below, a deep level stays put while those edges move, so its depth changes by that edge's shift.", "At a charge of −2 the hole has a wide orbital made of the band's own states, so that hole's energy is counted from the valence-band top, and moves with it from r²SCAN to HSE06. It isn't clear whether one of its orbitals shifts with a band edge from r²SCAN to HSE06, which leaves its formation energy and its level (−2/−3) unsettled.", "At a charge of −3, with one unpaired electron and 54% of the atoms' spin on two Se and three Cu, its nearest S (at first 2.16 Å away) moves about 0.05 Å outwards, and its 3 nearest Se (at first 2.30 Å away) move about 0.1 Å inwards. At a charge of −2, with two unpaired electrons, its nearest S (at first 2.16 Å away) moves about 0.1 Å outwards, and its 3 nearest Se (at first 2.30 Å away) move about 0.05 Å inwards. At a charge of 0, one Se atom nearby moves 2.2 Å, into the empty site, and then has 1 S at 2.41 Å and 2 Se at 2.49 to 2.79 Å. At a charge of +1, with one unpaired electron and 64% of the atoms' spin on three Se and one S, one Se atom nearby moves 2.4 Å, into the empty site, and then has 2 Se at 2.48 to 2.52 Å and 1 S at 2.48 Å. At a charge of +2, one Se atom nearby moves 2.2 Å, into the empty site, and then has 1 S at 2.36 Å and 2 Se at 2.43 to 2.46 Å.", "These energies put the crystal 7 meV per atom above its competing phases of other formulas, which is within the functional's error, so it is taken as level with them, which narrows the chemical potentials' range or fixes them.", "At a charge of −1 the defect can capture an electron from the conduction-band bottom, which frees 0.89 eV. Its luminescence isn't settled, since its level (−1/−2) turns on whether one of its orbitals moves with a band edge, which is in doubt, so these numbers are only for information. The atoms then move, by 11.3 amu^½ Å in mass-weighted distance, and give 1.62 eV to phonons, which is more than that, so it gives off no light. Of that relaxation, 0.04 eV is the correction for the cell's size, mostly for the ions' polarisation beyond it. The motion and its forces are only those within the cell. By the forces that set off that motion, the phonons' mean energy is 12 meV, and so the Huang–Rhys factor is 134. The two states' parabolas cross 0.08 eV up, which is the classical barrier to capture without light. Any error in HSE06's gap passes into these energies. This capture is at the level (−1/−2), 0.78 eV above the valence-band top and 0.89 eV below the conduction-band bottom. That isn't among the levels above, since the state at a charge of −1 misses being stable by 0.12 eV where it comes nearest. In that state, with one unpaired electron and 65% of the atoms' spin on one Se, one S and three Cu, its nearest S (at first 2.16 Å away) moves about 0.1 Å outwards, and its 3 nearest Se (at first 2.30 Å away) move by up to 0.6 Å inwards, and two Se have formed a bond of 2.47 Å.", "The closed shell at a charge of −4 didn't come out stable, but may be, since in r²SCAN the size correction and the valence-band top's move to HSE06's come to over two thirds of its level's height.", "These numbers aren't settled, and are only for information. With the Fermi level at the valence-band top, the formation energy came out at 5.70 eV at a charge of −2. Counted from the valence-band top, the runs put the level (0/−2) at 0.90 eV and the level (−2/−3) at 0.92 eV. In mid-gap the formation energy came out at 3.91 eV.", "The size correction reaches 3.6 eV, so the energy at a charge of −3 and −4 is less sure. The level (+2/+1) lies inside r²SCAN's own valence band, and would leave the gap if it moved with that edge to HSE06's. Each charge's spin was chosen at a k-point that splits degenerate levels, and in PBEsol unless another came close there, so a higher one may be the true one. At a charge of 0, +1 and +2 it has in effect become Se on Si's site beside a vacancy of Se. No barrier to that change was calculated, so a plain vacancy may persist, with other levels. Only the nearest neighbours are listed, so longer bonds may be left out."], "on_the_method": {"known_error": "This sort of defect wasn't checked systematically, but donors' levels deeper than 0.1 eV were 0.4 eV from measured ones on average, and anion vacancies' 0.6 eV; formation energies were 0.5 eV off for Schottky and Frenkel pairs, nearly all in halides, and a like calculation of neutral oxygen vacancies was 0.8 eV off."}}, "run_times": {"this_property": ["Our DFT code, r²SCAN single point (8 atoms, 60 k-points): 9 s on 4 vCPUs (AMD EPYC).", "Our DFT code, HSE06 single point with band energies (8 atoms, 100 k-points, bands at 2 k-points): 2.0 min on 16 vCPUs (Intel Xeon).", "Our DFT code, r²SCAN single point with band energies (8 atoms, 5×5×5 k-mesh, bands at 4 k-points): 28 s on 4 vCPUs (Intel Xeon).", "Our DFT code, r²SCAN DFPT Γ-point phonons, permittivity and Born charges with their ground state (8 atoms, 128 k-points, 432-point k-mesh for the density and further k-points of its own for the field's response): 2.2 min on 16 vCPUs (AMD EPYC).", "pydefect, finite-size charge corrections, 51 runs: 1 to 4 s each on 4 vCPUs, summing to 1.8 min.", "Its runs, timed or not, include those on the perfect crystal, and any on an element, but not those behind its hull of competing phases."]}}